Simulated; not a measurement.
{"formula": "C8H14N4OS", "space_group": "P-1", "property": "effective masses", "method": {"name": "r²SCAN+rVV10 without spin–orbit coupling or phonons, as the bare bands' conductivity masses, averaged over each edge's carriers at 300 K", "program": "The DFT code and BoltzTraP2 26.3.1"}, "notes": ["A carrier's mass is the harmonic mean over directions.", "The distance to the next band is the least at one k-point, among the states within 0.1 eV of the edge.", "A density-of-states mass gives the effective density of states at 300 K, and can lie under the conductivity mass where a band isn't parabolic.", "Values are capped at 50 mₑ. A heavier mass is only rough, and the interpolation's noise can make it far too light.", "Coordinates of k are in the reciprocal axes of the conventional cell.", "The remaining notes are on the crystal's structure and ground state.", "In a crystal of molecules, the gap in r²SCAN+rVV10 was typically 35 to 45% narrower than by G₀W₀ in our tests."], "caution": "Some of these results are doubtful; see the notes after them.", "values": {"electron_mass_mₑ": 13, "electron_masses_by_direction_mₑ": {"at 4° from [1−10]": 6.2, "at 23° from [111]": 25, "at 17° from the normal to the ab plane": 44}, "electron_density_of_states_mass_mₑ": 8.1, "effective_density_of_conduction_states_at_300_K_per_cm3": 5.7e+20, "conduction_bottom_at": "zone-boundary point k = (0.5, 0.5, 0)", "distance_to_the_next_conduction_band_eV": 0.06, "hole_mass_mₑ": 11, "hole_masses_by_direction_mₑ": {"at 3° from a": 4.9, "at 16° from the normal to the ac plane": 24, "at 7° from the normal to the ab plane": "over 50"}, "hole_density_of_states_mass_mₑ": 13, "effective_density_of_valence_states_at_300_K_per_cm3": 1.1e+21, "valence_top_at": "zone-boundary point k = (0.5, 0, 0.5)", "distance_to_the_next_valence_band_eV": 0.01}, "structure": {"cell": {"a": 6.327, "b": 8.989, "c": 9.772, "alpha": 77.07, "beta": 77.61, "gamma": 69.31}, "sites": [["C", "2i", 0.0284, 0.1803, 0.4347], ["C", "2i", 0.0694, 0.7215, 0.3124], ["C", "2i", 0.1146, 0.6786, 0.1647], ["C", "2i", 0.1106, 0.2866, 0.8887], ["C", "2i", 0.2515, 0.4992, 0.1655], ["C", "2i", 0.2616, 0.6914, 0.3865], ["C", "2i", 0.2519, 0.7806, 0.0629], ["C", "2i", 0.385, 0.06, 0.2358], ["H", "2i", 0.0724, 0.3185, 0.9948], ["H", "2i", 0.1658, 0.4236, 0.2441], ["H", "2i", 0.1558, 0.909, 0.0574], ["H", "2i", 0.2107, 0.159, 0.8948], ["H", "2i", 0.2629, 0.4691, 0.0612], ["H", "2i", 0.2151, 0.3549, 0.8185], ["H", "2i", 0.2825, 0.7507, 0.9564], ["H", "2i", 0.4618, 0.8055, 0.5428], ["H", "2i", 0.4243, 0.4712, 0.187], ["H", "2i", 0.4164, 0.7573, 0.0958], ["H", "2i", 0.4271, 0.0376, 0.1265], ["H", "2i", 0.4468, 0.156, 0.2438], ["H", "2i", 0.4653, 0.9502, 0.3051], ["H", "2i", 0.4575, 0.6203, 0.6081], ["O", "2i", 0.4634, 0.6201, 0.3489], ["N", "2i", 0.141, 0.2131, 0.6313], ["N", "2i", 0.1958, 0.7537, 0.5131], ["N", "2i", 0.1951, 0.1646, 0.5024], ["N", "2i", 0.3589, 0.7388, 0.5967], ["S", "2i", 0.0774, 0.1217, 0.2698]], "relaxed_in": "r²SCAN+rVV10", "starting_structure": "a measured one from the Crystallography Open Database"}, "ground_state": {"method": "r²SCAN+rVV10", "program": "dft", "energy_above_hull_meV_per_atom": 236, "magnetic_order": "none"}, "notes_on_the_results": {"notes": ["Holes, whose edge lies at the zone-boundary point k = (0.5, 0, 0.5): 4.89 mₑ at 3° from a, 23.7 at 16° from the normal to the ac plane and 53 at 7° from the normal to the ab plane, with a harmonic mean of 11.3. Their density-of-states mass, with all bands and valleys, is 12.6 mₑ. At the edge's own wavevector, the next band lies 0.06 eV lower. Among the states within 0.1 eV of the edge, that vertical distance falls to about 0.01 eV.", "HSE06 puts the valence top at zone-boundary point k = (0, 0, 0.5), so the holes' masses may differ from these.", "The remaining notes are on the crystal's structure and ground state.", "Its volume ends 8% smaller than in the measured structure from which it began. The calculation leaves out thermal and zero-point expansion."], "on_the_method": {"known_error": "We have no test on crystals of molecules or on bands as narrow as its electrons' and holes', whose masses depend strongly on the functional, and whose real carriers often hop as small polarons."}}, "run_times": {"this_property": ["r²SCAN+rVV10 single point with band energies, 4 runs (56 atoms, 24 k-points): from 14 s (bands at 58 k-points) to 45 s (bands at 320 k-points) on 16 vCPUs (AMD EPYC), summing to 2.1 min.", "BoltzTraP2, band interpolation and Boltzmann transport (56 atoms, 6 bands, 309 irreducible k-points): 3 s on 4 vCPUs (AMD EPYC).", "Together these used 34 vCPU-minutes."]}}